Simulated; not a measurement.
{"formula": "Ag3TaS4", "space_group": "P-43m", "property": "point defect", "of": {"defect": "Yb on Ag's site"}, "method": {"name": "r²SCAN+rVV10 supercell at one k-point, searched from several starting structures in PBEsol, corrected for its size, and set against HSE06's band edges", "program": "VASP 6.6.1, with our DFT code for the band edges and the permittivity, and pydefect 0.10.1 for the correction", "known_error": "Levels of a 4f shell weren't checked against measurement, but in r²SCAN Eu's lay 1.1 and 2.9 eV nearer the valence band, in two crystals, than an empirical model of spectra puts them; formation energies were 0.5 eV off for Schottky and Frenkel pairs, nearly all in halides, and a like calculation of neutral oxygen vacancies was 0.8 eV off."}, "notes": ["Charges from +2 to −3 were calculated, in a supercell of 48 atoms whose images lie 10.4 Å apart. There, at one mean-value k-point, away from Γ, VASP relaxed 20 defect structures with PBEsol, and then, with r²SCAN+rVV10, the best at each charge that the defect held. A relaxation stops, often at its first step in the second functional, once it is predicted to gain under 4 meV more in the first or 8 meV in the second, and that gain is counted. One that runs out of steps may have up to 50 meV left. The size correction (after Kumagai and Oba) uses a static permittivity of 4.9.", "Only the nearest neighbours are listed, so longer bonds may be left out.", "The remaining notes are on the crystal's structure and ground state.", "r²SCAN+rVV10 puts Cu's and Ag's filled d levels too high, so such a compound's gap is typically 0.6 to 1.1 eV too narrow, and can close."], "caution": "Some of these results are doubtful; see the notes after them.", "values": {"stable_charges": null, "transition_levels": null, "formation_energy_with_fermi_level_at_valence_band_top_eV": null, "formation_energy_with_fermi_level_in_mid_gap_eV": null}, "structure": {"cell": {"a": 6.015}, "sites": [["Ag", "3c", 0, 0.5, 0.5], ["Ta", "1b", 0.5, 0.5, 0.5], ["S", "4e", 0.2762, 0.2762, 0.2762]], "relaxed_in": "r²SCAN+rVV10", "starting_structure": "a calculated one, made by putting other elements into a structure from the Materials Project or the Crystallography Open Database and relaxing it with the learned potential PET-OMat"}, "ground_state": {"method": "r²SCAN+rVV10", "program": "our DFT code", "energy_above_hull_meV_per_atom": 34, "magnetic_order": "none"}, "notes_on_the_results": {"notes": ["The band edges are HSE06's, by our DFT code, 2.8 eV apart. Aligned by the mean electrostatic potential, HSE06's valence-band top lies 0.41 eV below r²SCAN+rVV10's, and its conduction-band bottom 0.36 eV above r²SCAN+rVV10's, whose gap is 2.01 eV with the supercell's settings. These values leave out spin–orbit coupling, which narrows the ground state's gap by 0.05 eV. Unless it is said below, a deep level stays put while those edges move, so its depth changes by that edge's shift.", "The defect's levels aren't settled, since at a charge of 0, −1, −2 and −3 a run didn't finish or didn't settle.", "The study goes on without counting those runs of the defect, so none of the numbers below is settled. That leaves no calculated state at a charge of −2 and −3, though one there may be stable. It may lie far lower, so any formation energy below may be far too high, and any charge beyond those that were calculated is a guess. As the Fermi level rises through the gap, the defect's charge goes from +1 to 0, then −1. (+1/0) lies 1.66 eV above the valence-band top and 1.12 eV below the conduction-band bottom. (0/−1) lies 2.69 eV above the valence-band top and 0.09 eV below the conduction-band bottom. A missing state could only deepen the donor level.", "At a charge of +1, it has 4 S at 2.64 Å, where Ag had 4 S at 2.53 Å and 2 Ta at 3.01 Å (of which 2 Ta are now 3.28 Å away). At a charge of 0, with one unpaired electron and 77% of the atoms' spin on two Ta, it has 4 S at 2.62 Å, where Ag had 4 S at 2.53 Å and 2 Ta at 3.01 Å (of which 2 Ta are now 3.25 Å away). At a charge of −1, it has 4 S at 2.60 Å, where Ag had 4 S at 2.53 Å and 2 Ta at 3.01 Å (of which 2 Ta are now 3.22 Å away).", "Formation energy, not settled: 2.76 eV with the Fermi level in mid-gap (1.37 eV at the valence-band top and 2.94 eV at the conduction-band bottom), under the conditions of growth that favour the defect most, with chemical potentials, counted from the elements at 0 K, of −4.94 eV for Yb and 0.00 eV for Ag, in equilibrium with elemental Ag, solid Ag₂S from the Materials Project and solid YbAgS₂. These energies put the crystal 34 meV per atom above its competing phases of other formulas, so it is taken as level with them, which narrows the chemical potentials' range or fixes them.", "At a charge of 0 the defect can capture a hole from the valence-band top, which frees 1.66 eV. Its luminescence isn't settled, since its levels aren't, so these numbers are only for information. The atoms then move, by 1.6 amu^½ Å in mass-weighted distance, and give 0.09 eV to phonons, so the emission peaks at 1.57 eV. Of that relaxation, 0.05 eV is the correction for the cell's size, mostly for the ions' polarisation beyond it. The motion and its forces are only those within the cell. They relax too little within the cell for the phonons' energy to be told from noise, but by a classical estimate the band is 0.16 eV wide at half its height at 300 K. As it came, that energy is 31 meV, for a Huang–Rhys factor of 3.0, which is only for information. The two states' parabolas cross 6.7 eV up, which is the classical barrier to capture without light. Any error in HSE06's gap passes into these energies.", "At a charge of 0, −1, −2 and −3 at least one starting structure didn't settle, or rearranged the whole cell, and is left out. Where Yb has a partly filled d or f shell, its levels are less sure, since r²SCAN misplaces such a shell. Spin–orbit coupling is left out, though it is strong in the f shell of Yb. (0/−1) lies inside r²SCAN+rVV10's own conduction band, and is in the gap only if it really stays put while that edge moves to HSE06's."]}, "run_times": {"this_property": ["Our DFT code, r²SCAN single point, 2 runs (8 atoms): 7 s (54 k-points) and 8 s (256 k-points) on 4 vCPUs (AMD EPYC).", "Our DFT code, r²SCAN single point with band energies, 3 runs (8 atoms, 54 k-points): from 7 s (bands at 6 k-points) to 11 s (bands at 4 k-points) on 4 vCPUs, summing to 26 s.", "Our DFT code, HSE06 single point with band energies (8 atoms, 54 k-points, bands at 2 k-points): 42 s on 16 vCPUs (AMD EPYC).", "Our DFT code, r²SCAN single point with band energies (8 atoms, 5×5×5 k-mesh, bands at 4 k-points): 6 s on 4 vCPUs (AMD EPYC).", "Our DFT code, r²SCAN DFPT Γ-point phonons, permittivity and Born charges with their ground state (8 atoms, 5×5×5 k-mesh, further k-points of its own for the field's response): 24 s on 16 vCPUs (AMD EPYC).", "pydefect, finite-size charge corrections, 20 runs: 2 to 3 s each on 4 vCPUs, summing to 44 s.", "Its runs, timed or not, include those on the perfect crystal, and any on an element, but not those behind its hull of competing phases."]}}